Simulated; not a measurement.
{"guest": "Ni", "face": "tetragonal MoSi₂(110)", "about": "Ni in place of Mo, from the face inwards. That bears on whether it gathers at the face of a growing film of MoSi2, or is buried in it. The face was cut from the crystal with a = 3.22, c = 7.87 Å, with Mo and Si outermost.", "method": "Plane-wave PAW DFT in VASP 6.6.1, with its usual datasets at 450 eV. rev-vdW-DF2 made the structures, from the proposals of the learned potential PET-MAD. RPBE, BEEF-vdW and r²SCAN+rVV10 are single points on those, with all lengths scaled to each one's own lattice. The face is an ideal one, in a small cell with no other defect, and energies are electronic unless they say otherwise. The slab is Mo18Si36, 11.4 Å thick with its lowest 18 atoms held, in a cell of 0.54 nm² by 24.9 Å. Its k-mesh is 3×3 for structures and 5×5 for energies, which are extrapolated from a Gaussian smearing of 0.2 eV, and have a dipole correction. The slab's runs have no spin, and each state was tested for a magnet from one start in rev-vdW-DF2. Against rev-vdW-DF2's, lengths are +0.5% in RPBE, +0.0% in BEEF-vdW, -0.5% in r²SCAN+rVV10. The guest is counted from ferromagnetic solid Ni, and the atom that it replaces from solid Mo, which needn't be in equilibrium with this compound.", "search": "One Mo atom was replaced in each of 3 of its planes. At each site, PET-MAD relaxed 32 starts up to 1.5 Å off the site, and DFT the lowest one or two that stayed within 2.4 Å of it and left the other atoms on theirs. Any structure in which whole planes of the film had slid was set aside, even if lower, since these values are for the unfaulted film. The guest may be lower between the atoms, on top of the face, or where a neighbour has filled the site, none of which is sought here, and nor is any barrier.", "known_errors": ["Our check against measurements, mostly quoted ones, had only lone atoms in pure metals, with no halogen and only two on a lattice site. It added the interstitials' zero-point energies. For the deepest H's energy against the enthalpy of solution in the bulk, in 14 cases (H), rev-vdW-DF2 was off by a mean 0.11 eV (24% of their mean size), and by 21% in the changes between them, which met our mark. The first figure is 42% in RPBE, 52% in BEEF-vdW and 23% in r²SCAN+rVV10. For the face's state against the deepest, beside the enthalpy of segregation, in 15 cases (C, S, Si and H), rev-vdW-DF2 was off by a mean 0.29 eV (23% of their mean size), and by 56% in the changes between them, which missed our mark. The first figure is 25% in RPBE, 25% in BEEF-vdW and 30% in r²SCAN+rVV10. Those on a lattice site were off by 0.70 eV (50%) and 0.75 eV (79%), against measurements that we had marked beforehand as weak.", "In random samples, the differences between a case's states and tops moved by a mean 0.01 eV (1% of their mean size) and at most 0.10 eV, in 174 cases, with two more k-points each way in rev-vdW-DF2. Lone atoms' formation energies then moved by a mean 0.01 eV (1% of their mean size) and at most 0.14 eV, in 171 cases. The Bader charges' grid wasn't tested.", "Our DFT code, a second code with its own datasets, differed on the energies between states and tops by a mean 0.02 eV (1% of their mean size) and at most 0.14 eV, in 122 cases, and in r²SCAN+rVV10 by a mean 0.02 eV (1% of their mean size) and at most 0.15 eV, in 122 cases. It didn't repeat the formation energies.", "On lattice sites, a larger slab moved those differences in rev-vdW-DF2 by a mean 0.11 eV (13% of their mean size) and at most 0.53 eV, in 18 cases, and the formation energies by a mean 0.09 eV (5% of their mean size) and at most 0.59 eV, in 20 cases.", "Between the atoms, a larger slab moved those differences in rev-vdW-DF2 by a mean 0.08 eV (4% of their mean size) and at most 0.37 eV, in 9 cases, and the formation energies by a mean 0.05 eV (4% of their mean size) and at most 0.20 eV, in 9 cases.", "With three times the starts, on the same potential, 1 of 119 states and 1 of 15 tops were new or over 0.05 eV lower."], "sites": [{"site_under_the_outermost_atoms_Å": 0.1, "the_guest_lies": "in the site", "formation_energy_eV": {"rev-vdW-DF2": -0.64, "RPBE": -0.53, "BEEF-vdW": -0.55, "r²SCAN+rVV10": -0.55, "range": "0.11 eV, 19% of their mean size", "signs": "agree"}, "energy_over_that_at_4.6_Å_eV": {"rev-vdW-DF2": -2.75, "RPBE": -2.61, "BEEF-vdW": -2.71, "r²SCAN+rVV10": -3.0, "range": "0.39 eV, 14% of their mean size", "signs": "agree"}, "in_rev-vdW-DF2": {"move_off_the_site_Å": 0.29, "height_over_the_clean_face's_outermost_atoms_Å": -0.39, "nearest_neighbours_Å": {"Si": [2.33, 2.33, 2.6, 2.6, 2.6, 2.6, 2.67, 2.67]}, "bader_charge_e": -0.4, "largest_move_of_a_film_atom_Å": 0.07, "it_and_its_neighbours_Å": "Ni 0.00 0.00 -0.39; Si 0.65 -1.13 -2.32; Si -0.65 1.13 -2.32; Si -2.57 -0.02 0.01; Si -1.30 -2.21 0.01; Si 1.30 2.21 0.01; Si 2.57 0.02 0.01; Si 1.31 -2.28 0.06; Si -1.32 2.28 0.06"}}, {"site_under_the_outermost_atoms_Å": 2.3, "the_guest_lies": "in the site", "formation_energy_eV": {"rev-vdW-DF2": 1.87, "RPBE": 1.88, "BEEF-vdW": 1.96, "r²SCAN+rVV10": 2.25, "range": "0.38 eV, 19% of their mean size", "signs": "agree"}, "energy_over_that_at_4.6_Å_eV": {"rev-vdW-DF2": -0.23, "RPBE": -0.2, "BEEF-vdW": -0.2, "r²SCAN+rVV10": -0.19, "range": "0.04 eV, 20% of their mean size", "signs": "agree"}, "in_rev-vdW-DF2": {"move_off_the_site_Å": 0.06, "height_over_the_clean_face's_outermost_atoms_Å": -2.36, "nearest_neighbours_Å": {"Si": [2.52, 2.52, 2.61, 2.61, 2.62, 2.62, 2.65, 2.65, 2.71, 2.71]}, "bader_charge_e": -0.17, "largest_move_of_a_film_atom_Å": 0.06, "it_and_its_neighbours_Å": "Ni 0.00 0.00 -2.36; Si 0.64 -1.11 -4.53; Si -0.64 1.11 -4.53; Si 2.61 0.03 -2.27; Si -1.33 -2.25 -2.27; Si 1.33 2.25 -2.27; Si -2.61 -0.03 -2.27; Si 1.32 -2.29 -2.26; Si -1.32 2.29 -2.26; Si -0.63 1.10 0.03; Si 0.63 -1.10 0.03"}}, {"site_under_the_outermost_atoms_Å": 4.6, "the_guest_lies": "in the site", "formation_energy_eV": {"rev-vdW-DF2": 2.1, "RPBE": 2.08, "BEEF-vdW": 2.16, "r²SCAN+rVV10": 2.44, "range": "0.36 eV, 16% of their mean size", "signs": "agree"}, "in_rev-vdW-DF2": {"move_off_the_site_Å": 0.06, "height_over_the_clean_face's_outermost_atoms_Å": -4.5, "nearest_neighbours_Å": {"Si": [2.58, 2.58, 2.6, 2.6, 2.6, 2.6, 2.63, 2.63, 2.65, 2.65]}, "bader_charge_e": -0.18, "largest_move_of_a_film_atom_Å": 0.03, "it_and_its_neighbours_Å": "Ni 0.00 0.00 -4.50; Si -0.64 1.11 -2.26; Si 0.64 -1.12 -2.26; Si 1.32 2.24 -4.55; Si 2.60 0.02 -4.55; Si -1.32 -2.24 -4.55; Si -2.60 -0.02 -4.55; Si -0.64 1.10 -6.80; Si 0.64 -1.10 -6.80; Si 1.32 -2.29 -4.55; Si -1.32 2.29 -4.55"}}], "run_times": ["rev-vdW-DF2 single points on a crystal at several volumes in VASP, 3 runs (1 to 3 atoms): 353 to 444 s each on 16 vCPUs (AMD EPYC).", "RPBE single points on a crystal at several volumes in VASP, 3 runs (1 to 3 atoms): 25 to 72 s each on 16 vCPUs (AMD EPYC).", "BEEF-vdW single points on a crystal at several volumes in VASP, 3 runs (1 to 3 atoms): 380 to 454 s each on 16 vCPUs (AMD EPYC).", "r²SCAN+rVV10 single points on a crystal at several volumes in VASP, 3 runs (1 to 3 atoms): 94 to 568 s each on 16 vCPUs (AMD EPYC).", "a search with the learned potential PET-MAD, 4 runs (54 atoms): 28 to 50 s each on 16 vCPUs (AMD EPYC, Intel Xeon).", "rev-vdW-DF2 relaxation of a slab in VASP, with the learned potential PET-MAD choosing the steps, 5 runs (54 atoms): 353 to 636 s each on 16 vCPUs (AMD EPYC, Intel Xeon).", "rev-vdW-DF2 single point on a slab in VASP, with Bader's charges by critic2, 4 runs (54 atoms): 416 to 763 s each on 16 vCPUs (AMD EPYC).", "RPBE, BEEF-vdW and r²SCAN+rVV10 single points on a slab in VASP, 4 runs (54 atoms): 2,019 to 2,610 s each on 16 vCPUs (AMD EPYC, Intel Xeon).", "rev-vdW-DF2 test for spin in VASP, 4 runs (54 atoms): 1,055 to 5,185 s each on 16 vCPUs (AMD EPYC, Intel Xeon)."]}